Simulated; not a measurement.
{"series": "Loss of Cl from InClₙ(NH2)₃₋ₙ as a radical, in the gas", "what_changes": "the number of Cl ligands, n", "about": "These values are gathered from the members' own records, and the series may have further members that aren't given here. A pair of members is compared in the methods that have both. The methods disagree on it if two put it in opposite orders, each by more than any stated margin, and it's otherwise too close to tell if one is within that margin. Signs are counted likewise. A percentage is null where the mean size is within the margin. Agreement between methods doesn't show that they're right.", "quantities": [{"quantity": "the reaction's enthalpy at 298 K, in kJ/mol", "methods_and_checks": ["Single points, in Gaussian bases, on PBE0-D3(BJ) structures, with shared vibrational and spin–orbit terms. CCSD(T) is in a triple-zeta basis, with MP2's correction to quadruple zeta. A member may never have been made. The check that follows covers only the members that are marked as within it. On 36 measured main-group bond enthalpies (nearly all to H, halogens or alkyls, and none of them to Ga or In), ωB97M-V is off by a mean of 10 kJ/mol (3.1%), and passes the marks that were set beforehand."], "members": [{"member": "InCl(NH2)2", "ωB97M-V": 399.3, "PBE0-D3(BJ)": 389.2, "r²SCAN-D4": 385.9, "ωB97M(2)": 396.3, "CCSD(T)": 390.2}, {"member": "InCl2(NH2)", "ωB97M-V": 380.3, "PBE0-D3(BJ)": 369.7, "r²SCAN-D4": 367.7, "ωB97M(2)": 377.7, "CCSD(T)": 370.9}, {"member": "InCl3", "ωB97M-V": 361.9, "PBE0-D3(BJ)": 352.0, "r²SCAN-D4": 352.8, "ωB97M(2)": 360.0, "CCSD(T)": 353.5}], "agreement": {"margin": 4.0, "all methods": {"on_each_member's_sign": {"agree": 3, "disagree": 0}, "on_each_pair's_order": {"agree": 3, "disagree": 0}}, "PBE0-D3(BJ) against ωB97M-V": {"on_each_member's_sign": {"agree": 3, "disagree": 0}, "on_each_pair's_order": {"agree": 3, "disagree": 0}, "mean_difference": -10.2, "mean_absolute_difference_as_percent_of_the_mean_size": 2.7, "mean_absolute_difference_in_changes_between_members_as_percent_of_their_mean_size": 1.9}, "r²SCAN-D4 against ωB97M-V": {"on_each_member's_sign": {"agree": 3, "disagree": 0}, "on_each_pair's_order": {"agree": 3, "disagree": 0}, "mean_difference": -11.7, "mean_absolute_difference_as_percent_of_the_mean_size": 3.1, "mean_absolute_difference_in_changes_between_members_as_percent_of_their_mean_size": 11.5}, "ωB97M(2) against ωB97M-V": {"on_each_member's_sign": {"agree": 3, "disagree": 0}, "on_each_pair's_order": {"agree": 3, "disagree": 0}, "mean_difference": -2.5, "mean_absolute_difference_as_percent_of_the_mean_size": 0.7, "mean_absolute_difference_in_changes_between_members_as_percent_of_their_mean_size": 2.9}, "CCSD(T) against ωB97M-V": {"on_each_member's_sign": {"agree": 3, "disagree": 0}, "on_each_pair's_order": {"agree": 3, "disagree": 0}, "mean_difference": -8.97, "mean_absolute_difference_as_percent_of_the_mean_size": 2.4, "mean_absolute_difference_in_changes_between_members_as_percent_of_their_mean_size": 2.7}}}, {"quantity": "the length of the bond that breaks, in Å", "methods_and_checks": ["Relaxed in PBE0-D3(BJ), in the DFT code. On 33 measured gas-phase bond lengths, PBE0-D3(BJ) is off by a mean of 0.009 Å (0.5%), and passes the marks that were set beforehand."], "members": [{"member": "InCl(NH2)2", "PBE0-D3(BJ)": 2.336}, {"member": "InCl2(NH2)", "PBE0-D3(BJ)": 2.31}, {"member": "InCl3", "PBE0-D3(BJ)": 2.295}]}]}